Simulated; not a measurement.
{"formula": "Zr4NbRu5", "space_group": "P4/mmm", "property": "magnetic ground state among collinear orders", "method": {"name": "r²SCAN", "program": "dft", "known_error": "On metals with no moment on V to Ni or in an f shell in our tests, it told rightly whether a magnet has a net moment or is an antiferromagnet in 4 of 7, gave moments to 7 of 18 that have no magnetic order, and made weak magnets' moments several times too large. Its competing phases and elements may have used any of our builds. Put on one zero, their energies agreed within 0.13 meV per atom in nine of ten, but about one magnetic run in fifty ended in another state."}, "notes": ["The moments are spins alone, and a site's is that within a sphere whose radius is about 0.4 of its atom's shortest bond.", "A label such as Ru2 counts that element's sites, in the structure's order.", "The polarisation is averaged over about 0.1 eV."], "caution": "Some of these results are doubtful; see the notes after them.", "values": {"magnetic_order": "ferromagnetic", "kind_of_order_is_decided_in_this_method": false, "net_moment_μB_per_formula_unit": 0.18, "magnetisation_T": 0.013, "site_moments_μB": {"Ru2": 0.12}, "spin_polarisation_at_fermi_level_percent": 18, "list_of_orders": [{"order": "parallel spins", "energy_meV_per_magnetic_atom": 0}, {"order": "no moments", "energy_meV_per_magnetic_atom": 0.2}]}, "structure": {"cell": {"a": 3.238, "c": 16.173}, "sites": [["Zr", "2g", 0, 0, 0.1975], ["Zr", "2g", 0, 0, 0.3991], ["Nb", "1a", 0, 0, 0], ["Ru", "1d", 0.5, 0.5, 0.5], ["Ru", "2h", 0.5, 0.5, 0.0949], ["Ru", "2h", 0.5, 0.5, 0.2976]], "relaxed_in": "r²SCAN", "starting_structure": "a calculated one from the Alexandria database"}, "ground_state": {"method": "r²SCAN", "program": "dft", "energy_above_hull_meV_per_atom": 23}, "notes_on_the_results": {"notes": ["By their coarse meshes of k-points, the list's energies can be several meV off.", "The magnetic order is undecided, since the lowest states are too close to rank with confidence. The values are for one of them. DFT often gives a metal weak moments that the real one lacks, so this one's may not be real.", "No state is clearly lower than this one, of those found from seven collinear starts. The list's distances and energies, per magnetic atom, are from rougher runs with fewer k-points, on the structure relaxed from parallel spins. With the full k-points, and relaxed only where that promised a gain, the best other state lies 0.6 meV per magnetic atom higher. One rougher run, whose opposed spins are slight within the atomic spheres, ended 0.2 meV per magnetic atom below parallel spins, and isn't counted among the other states. The atoms that count as magnetic here are 2/5 of the Ru."]}}